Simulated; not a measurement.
{"subject": "A step of wet etching: the Ge–O bond of Ge(OGeH₃)(OH)₂–OGeH₃, attacked in water by OH⁻, with 3 further water molecules", "context": "The cluster is a free molecule that stands for one site of GeO₂, with no lattice to hold it. The etchant is met in TMAH, KOH and ammonia baths. Clusters and etchants are crossed systematically, so this needn't be a workable etch, and one step's rate isn't a film's etch rate.", "cluster_smiles": "[OH][Ge:1]([OH])([O][GeH3])[O:2][GeH3]", "etchant_smiles": "[OH-:3]", "numbered_atoms": "1 is the centre, 2 leaves it, and 3 or an atom like it attacks. Protons on N, O, S and halogens are free to move, so the names are of the starting forms.", "total_charge": -1, "method": {"search": "A learned potential (OrbMol-v2), with a correction for the solvent that we fitted to DFT, searched at random for the complexes, intermediates and saddles, with protons passing directly or by way of the other molecules. It kept only paths on which the named etchant breaks the named bond, though a water may bind the centre too, and which leave the cluster's other bonds whole. So an attack by another of the molecules, on another bond or on a capping group may be faster. Most of that search ran on a quicker network that we taught to copy the potential, which then refined the lowest. All structures are closed shells, so no path by way of radicals, or of the solid's own electrons and holes, was searched.", "structures_and_vibrations": "B3LYP-D4 in PySCF, in a C-PCM continuum of water with SMD's radii (but at least 2 Å for metals), then converged the lowest candidates, followed each saddle downhill to both its ends by relaxations in short steps, and gave the vibrations, by differences of its forces. Its basis is def2-SVP on H to F, and def2-TZVP on heavier atoms without the main groups' f functions, with diffuse functions on N, chalcogens and halogens. Every structure, vibration and energy here is from DFT or beyond. ", "energies": "Final energies are single points by PySCF, in the def2-TZVPD basis with density fitting, in SMD's continuum of water at 25 °C, with SMD18's radii for Br and I and at least 2 Å for each metal. Elements past Kr have def2's scalar-relativistic core potentials, and there is no other relativity, no spin–orbit coupling and no counterpoise correction. The second continuum is C-PCM, with 1.2 times the van der Waals radii (1.32 Å for H, and at least 2.4 Å for metals) and no surface tensions. The values in a vacuum are on the same structures. There most ions with two or more negative charges don't bind their last electrons, which only the basis holds in. CCSD(T) is a composite estimate of its basis limit in a vacuum, with ωB97M-V's solvation energy added: Hartree–Fock in quadruple zeta, MP2's correlation extrapolated from triple and quadruple zeta (both by PySCF), and Psi4's DLPNO-CCSD(T) less its local MP2 in triple zeta, with its normal cut-offs, but for a tight one on pairs and looser ones on triples. The bases are jun-cc-pV(n+d)Z for H, B to F and Al to Cl, cc-pwCVnZ for the d block, and aug-cc-pwCVnZ less its highest diffuse shell for the heavier p block, with core potentials from Cu on. The d block's outer cores and the heavier p block's d shells are correlated, and other cores are frozen. On 14 small reactions of ours, the local approximation was 0.014 eV (0.6% of their mean size) from canonical CCSD(T) on average, and at most 0.04 eV (3%), and bound every complex a little too weakly.", "charges_and_bond_orders": "Charges, Wiberg's bond orders (both in intrinsic atomic orbitals) and frontier levels are ωB97M-V's in SMD. Atoms are numbered by their lines in that point's own structure, and angles are in degrees.", "free_energies": "A free energy adds to each method's energy the zero-point and thermal terms of a rigid rotor and harmonic oscillator, with Grimme's free-rotor entropy for soft modes, at 1 mol/L. Each state is the lowest arrangement that was found for it, with no symmetry number or entropy of conformers, so values are for one bond. Changes of conformer and of hydrogen bonds, the moves of protons away from an intermediate's centre or within the reactants' and products' complexes, and a metal's uptake of water are all taken to be fast.", "barriers_and_rates": "The barrier is the largest rise in free energy along the path, from the separate reactants, their complex, or any intermediate that is reached before that rise's top. B3LYP-D4, with estimated thermal terms, judges which minima off the path are so reached. But where such a minimum seemed deep enough to raise the barrier, and its way in lay within about 30 kJ/mol of that top, ωB97M-V at 25 °C settles it for all methods. Every method's barrier is along the path that is lowest by ωB97M-V, which needn't be its own lowest. Rates are Eyring's, with no tunnelling or recrossing. The continuum is that of pure water at 25 °C at every temperature, which is a rough stand-in for a hot or concentrated bath, and its own entropy is counted in the energy. Bringing molecules together costs a gas's entropy here, so a barrier from the separate reactants probably grows too fast with temperature, by roughly 15 kJ/mol in 100 K, and these rates give no reliable activation energy."}, "known_errors": "These calculations missed their check against measurements, in every method. On 31 measured rates of molecules in water, ωB97M-V's barriers are 13 kJ/mol (17%) off on average, which is over a hundredfold in rate. It orders 49 of 53 clearly different pairs of molecules' rates rightly, but its differences are about as far off as the measured ones are large. Against 19 etch rates of Si, Ge and their compounds, each taken as one site's barrier, it's 27 kJ/mol (30%) off, and orders only 16 of 21 clear pairs rightly, so it doesn't predict selectivities. Its 22 activation energies are 30 kJ/mol (51%) too low on average. No molecule tested an oxidation, fluoride's attack on Si, or any bond of Si or Ge but Si–O, and nothing tested HfO₂, ZrO₂, a low-k film or any III–V compound but AlN. Water's own path also runs in such a bath, so a barrier above water's doesn't mean that this etchant slows the step. In our own tests, three new searches in place of the one, with an earlier and less thorough way of following them up, moved 102 barriers by 4 kJ/mol (6%) on average, 13 of them by over 10, and by at most 26. Converging and vibrating the structures again in a triple-zeta basis on every atom moved 21 smaller cases' barriers by 1.2 kJ/mol (1.4%) on average, and by at most 4. The forces leave out the grid's response. Adding it, on a finer grid, moved 34 structures' free energies by 0.3 kJ/mol on average (0.4% of a typical barrier), and by at most 3.", "separate_reactants": {"about": "The zero of every level is the cluster alone at 1 mol/L, and the etchant together with its waters at 1 mol/L, each in the continuum.", "cluster": {"centre": "Ge2", "centre's_charge": 1.76, "centre's_neighbours": [{"atoms": "Ge2–O6", "group": "O(Ge), which leaves", "length_ang": 1.757, "bond_order": 0.79, "charge": -0.94, "hydrogen_bonds_accepted": 0}, {"atoms": "Ge2–O1", "group": "OH", "length_ang": 1.782, "bond_order": 0.76, "charge": -0.87, "hydrogen_bonds_accepted": 0, "angle_from_the_leaving_atom": 114}, {"atoms": "Ge2–O3", "group": "OH", "length_ang": 1.782, "bond_order": 0.76, "charge": -0.87, "hydrogen_bonds_accepted": 0, "angle_from_the_leaving_atom": 103}, {"atoms": "Ge2–O4", "group": "O(Ge)", "length_ang": 1.758, "bond_order": 0.8, "charge": -0.94, "hydrogen_bonds_accepted": 0, "angle_from_the_leaving_atom": 114}], "highest_filled_eV": -10.686, "lowest_empty_eV": 0.555}, "etchant_with_its_waters": {"molecules": "OH⁻ + 3 H₂O", "highest_filled_eV": -9.85}}, "mechanism": "associative: the centre takes a new group, and the bond breaks afterwards", "lowest_path_found": [{"point": "the reactants' complex", "molecules": "Ge₃H₇O₄⁻ + 4 H₂O", "free_energy_at_25_C_kJ_per_mol": {"ωB97M-V": -3.2, "PBE0-D3(BJ)": -4.5, "r²SCAN-D4": -12.0, "LC-ωPBE-D3(BJ)": 3.7, "ωB97M-V in C-PCM": -10.2}, "energy_without_thermal_terms_by_ωB97M-V_kJ_per_mol": -85.4, "centre": "Ge2", "centre's_charge": 1.68, "centre's_neighbours": [{"atoms": "Ge2–O6", "group": "O(Ge), which leaves", "length_ang": 1.782, "bond_order": 0.75, "charge": -0.95, "hydrogen_bonds_accepted": 0}, {"atoms": "Ge2–O1", "group": "O", "length_ang": 1.722, "bond_order": 1.0, "charge": -1.03, "hydrogen_bonds_accepted": 2, "angle_from_the_leaving_atom": 112}, {"atoms": "Ge2–O3", "group": "OH", "length_ang": 1.795, "bond_order": 0.73, "charge": -0.91, "hydrogen_bonds_accepted": 0, "angle_from_the_leaving_atom": 105}, {"atoms": "Ge2–O4", "group": "O(Ge)", "length_ang": 1.805, "bond_order": 0.68, "charge": -0.94, "hydrogen_bonds_accepted": 1, "angle_from_the_leaving_atom": 107}]}, {"point": "saddle 1", "what": "Between the two ends of its descents, Ge2–O10 forms and H23 moves from O10 to O9.", "unstable_mode_per_cm": "79i", "that_mode_mostly_changes": ["Ge2–O10", "O9–H23"], "free_energy_at_25_C_kJ_per_mol": {"ωB97M-V": 29.5, "PBE0-D3(BJ)": 32.1, "r²SCAN-D4": 20.3, "LC-ωPBE-D3(BJ)": 37.6, "ωB97M-V in C-PCM": 13.8}, "energy_without_thermal_terms_by_ωB97M-V_kJ_per_mol": -48.7, "centre": "Ge2", "centre's_charge": 1.7, "centre's_neighbours": [{"atoms": "Ge2–O6", "group": "O(Ge), which leaves", "length_ang": 1.792, "bond_order": 0.71, "charge": -0.93, "hydrogen_bonds_accepted": 1}, {"atoms": "Ge2–O1", "group": "OH", "length_ang": 1.797, "bond_order": 0.74, "charge": -0.88, "hydrogen_bonds_accepted": 0, "angle_from_the_leaving_atom": 116}, {"atoms": "Ge2–O3", "group": "OH", "length_ang": 1.775, "bond_order": 0.79, "charge": -0.91, "hydrogen_bonds_accepted": 0, "angle_from_the_leaving_atom": 117}, {"atoms": "Ge2–O4", "group": "O(Ge)", "length_ang": 1.81, "bond_order": 0.68, "charge": -0.96, "hydrogen_bonds_accepted": 0, "angle_from_the_leaving_atom": 100}, {"atoms": "Ge2–O10", "group": "OH₂", "length_ang": 2.325, "bond_order": 0.24, "charge": -0.77, "hydrogen_bonds_accepted": 0, "angle_from_the_leaving_atom": 82}], "other_changing_bonds": [{"atoms": "O9–H23", "length_ang": 1.479, "bond_order": 0.23}, {"atoms": "O10–H23", "length_ang": 1.045, "bond_order": 0.62}]}, {"point": "intermediate 1", "what": "an adduct", "molecules": "Ge₃H₉O₅⁻ + 3 H₂O", "free_energy_at_25_C_kJ_per_mol": {"ωB97M-V": -10.9, "PBE0-D3(BJ)": -1.4, "r²SCAN-D4": -14.9, "LC-ωPBE-D3(BJ)": -0.5, "ωB97M-V in C-PCM": -21.2}, "energy_without_thermal_terms_by_ωB97M-V_kJ_per_mol": -97.3, "centre": "Ge2", "centre's_charge": 1.68, "centre's_neighbours": [{"atoms": "Ge2–O6", "group": "O(Ge), which leaves", "length_ang": 1.826, "bond_order": 0.66, "charge": -0.92, "hydrogen_bonds_accepted": 1}, {"atoms": "Ge2–O1", "group": "OH", "length_ang": 1.824, "bond_order": 0.69, "charge": -0.89, "hydrogen_bonds_accepted": 0, "angle_from_the_leaving_atom": 117}, {"atoms": "Ge2–O3", "group": "OH", "length_ang": 1.837, "bond_order": 0.66, "charge": -0.86, "hydrogen_bonds_accepted": 1, "angle_from_the_leaving_atom": 124}, {"atoms": "Ge2–O4", "group": "O(Ge)", "length_ang": 1.892, "bond_order": 0.55, "charge": -0.93, "hydrogen_bonds_accepted": 1, "angle_from_the_leaving_atom": 89}, {"atoms": "Ge2–O8", "group": "OH", "length_ang": 1.88, "bond_order": 0.61, "charge": -0.94, "hydrogen_bonds_accepted": 0, "angle_from_the_leaving_atom": 90}]}, {"point": "saddle 2", "what": "Between the two ends of its descents, Ge2–O6 breaks.", "unstable_mode_per_cm": "111i", "that_mode_mostly_changes": ["Ge2–O6"], "free_energy_at_25_C_kJ_per_mol": {"ωB97M-V": 27.5, "PBE0-D3(BJ)": 28.5, "r²SCAN-D4": 17.4, "LC-ωPBE-D3(BJ)": 34.2, "ωB97M-V in C-PCM": 16.5}, "energy_without_thermal_terms_by_ωB97M-V_kJ_per_mol": -52.1, "centre": "Ge2", "centre's_charge": 1.72, "centre's_neighbours": [{"atoms": "Ge2–O6", "group": "O(Ge), which leaves", "length_ang": 2.592, "bond_order": 0.15, "charge": -0.96, "hydrogen_bonds_accepted": 2}, {"atoms": "Ge2–O1", "group": "OH", "length_ang": 1.808, "bond_order": 0.71, "charge": -0.9, "hydrogen_bonds_accepted": 0, "angle_from_the_leaving_atom": 167}, {"atoms": "Ge2–O3", "group": "OH", "length_ang": 1.78, "bond_order": 0.78, "charge": -0.88, "hydrogen_bonds_accepted": 0, "angle_from_the_leaving_atom": 72}, {"atoms": "Ge2–O4", "group": "O(Ge)", "length_ang": 1.771, "bond_order": 0.76, "charge": -0.94, "hydrogen_bonds_accepted": 0, "angle_from_the_leaving_atom": 83}, {"atoms": "Ge2–O8", "group": "OH", "length_ang": 1.787, "bond_order": 0.74, "charge": -0.87, "hydrogen_bonds_accepted": 1, "angle_from_the_leaving_atom": 83}], "other_imaginary_modes_counted_as_real_per_cm": ["33i"]}, {"point": "the products' complex", "molecules": "Ge₂H₅O₄⁻ + GeH₄O + 3 H₂O", "free_energy_at_25_C_kJ_per_mol": {"ωB97M-V": 1.4, "PBE0-D3(BJ)": -1.6, "r²SCAN-D4": -6.0, "LC-ωPBE-D3(BJ)": 5.6, "ωB97M-V in C-PCM": -0.6}, "energy_without_thermal_terms_by_ωB97M-V_kJ_per_mol": -77.4, "centre": "Ge2", "centre's_charge": 1.7, "centre's_neighbours": [{"atoms": "Ge2–O6", "group": "OH(Ge), which leaves", "length_ang": 3.526, "bond_order": 0, "charge": -0.88, "hydrogen_bonds_accepted": 1}, {"atoms": "Ge2–O1", "group": "OH", "length_ang": 1.798, "bond_order": 0.73, "charge": -0.89, "hydrogen_bonds_accepted": 0}, {"atoms": "Ge2–O3", "group": "O", "length_ang": 1.719, "bond_order": 1.0, "charge": -1.02, "hydrogen_bonds_accepted": 2}, {"atoms": "Ge2–O4", "group": "O(Ge)", "length_ang": 1.797, "bond_order": 0.69, "charge": -0.94, "hydrogen_bonds_accepted": 1}, {"atoms": "Ge2–O8", "group": "OH", "length_ang": 1.794, "bond_order": 0.73, "charge": -0.91, "hydrogen_bonds_accepted": 0}]}], "barrier": {"at_25_C_kJ_per_mol": {"ωB97M-V": 38.4, "PBE0-D3(BJ)": 36.6, "r²SCAN-D4": 32.3, "LC-ωPBE-D3(BJ)": 37.6, "ωB97M-V in C-PCM": 37.7}, "range_over_the_methods_kJ_per_mol": 6.1, "that_range_as_percent_of_ωB97M-V's_barrier": 16, "by_ωB97M-V_it_runs": "from intermediate 1 to saddle 2", "its_parts_by_ωB97M-V_kJ_per_mol": {"energy_in_a_vacuum": 62.4, "the_continuum": -17.2, "zero_point_energy": -6.1, "thermal_enthalpy": -0.7, "minus_T_times_entropy": 0.0}, "the_same_rise_by_the_structures'_B3LYP-D4_kJ_per_mol": 30.2}, "rates": [{"celsius": 25, "barrier_by_ωB97M-V_kJ_per_mol": 38.4, "log10_of_the_rate_per_second_with_1_mol_per_L_of_etchant": {"ωB97M-V": 6.1, "PBE0-D3(BJ)": 6.4, "r²SCAN-D4": 7.1, "LC-ωPBE-D3(BJ)": 6.2, "ωB97M-V in C-PCM": 6.2}}, {"celsius": 80, "barrier_by_ωB97M-V_kJ_per_mol": 41.8, "log10_of_the_rate_per_second_with_1_mol_per_L_of_etchant": {"ωB97M-V": 6.7, "PBE0-D3(BJ)": 6.3, "r²SCAN-D4": 8.0, "LC-ωPBE-D3(BJ)": 5.5, "ωB97M-V in C-PCM": 7.2}}], "net_reaction": {"about": "That bond's reaction with the neutral reagent, between separate molecules in the continuum with no explicit water, each at 1 mol/L but for water, which is pure. Against eight measured equilibria, ωB97M-V's net reactions are 28 kJ/mol (109%) too favourable for the four in which HF replaces a borate's OH, and 6 (47%) off on average for the rest.", "smiles": "O + [OH][Ge]([OH])([O][GeH3])[O][GeH3] >> [OH][GeH3] + [OH][Ge]([OH])([OH])[O][GeH3]", "free_energy_at_25_C_kJ_per_mol": {"ωB97M-V": -4.8, "PBE0-D3(BJ)": -5.3, "r²SCAN-D4": -6.7, "LC-ωPBE-D3(BJ)": -2.8, "CCSD(T)": -3.6, "ωB97M-V in C-PCM": -4.0}, "energy_without_thermal_terms_by_ωB97M-V_kJ_per_mol": 15.0}, "other_saddles_or_held_points": {"about": "These are the structures' own B3LYP-D4 energies, with no thermal terms, above the reactants' complex. None is on the paths above.", "list": [{"between": ["intermediate 1", "an adduct"], "is_a_saddle": true, "energy_kJ_per_mol": 68.4, "changing_bonds_ang": ["O–H 1.05", "O–H 1.24", "O–H 1.19", "O–H 1.47"]}, {"between": ["the products' complex", "an adduct"], "is_a_saddle": true, "energy_kJ_per_mol": 71.1, "changing_bonds_ang": ["Ge–O 2.15", "O–H 1.15", "O–H 1.29"]}]}, "starts_in_the_search": 9487, "series": ["Ge(OH)–OGeH₃, with OH or OGeH₃ on the centre, in which what changes is the number of OGeH₃ groups on the centre", "Ge(OGeH₃)(OH)₂–OGeH₃ with each etchant"], "structures_ang": {"the separate cluster": ["O -1.786 -1.511 1.162", "Ge -1.208 -0.188 0.117", "O -2.558 0.768 -0.544", "O -0.301 -1.041 -1.124", "Ge 1.072 -0.433 -2.169", "O -0.264 1.023 0.970", "Ge 1.328 0.839 1.852", "H -2.371 -1.189 1.867", "H -3.174 0.222 -1.059", "H 2.265 -0.164 -1.240", "H 1.317 -1.597 -3.135", "H 0.587 0.843 -2.875", "H 1.743 -0.637 1.767", "H 1.042 1.293 3.290", "H 2.304 1.771 1.123"], "the reactants' complex": ["O -0.683 0.061 -1.578", "Ge -0.107 0.879 -0.176", "O -1.363 1.288 1.039", "O 1.094 -0.088 0.761", "Ge 2.828 -0.417 0.315", "O 0.669 2.427 -0.594", "Ge 1.527 3.603 0.495", "O -2.754 -1.118 1.297", "O -0.310 -2.476 1.120", "O -0.177 -2.522 -1.663", "O -3.184 -0.742 -1.427", "H -2.245 -0.379 -1.513", "H -1.912 0.489 1.231", "H 3.300 -1.421 1.375", "H 3.592 0.915 0.388", "H 2.853 -1.009 -1.105", "H 0.613 4.835 0.614", "H 1.759 2.930 1.858", "H 2.844 3.937 -0.221", "H -1.935 -1.668 1.277", "H 0.240 -1.661 1.174", "H -0.292 -2.662 0.152", "H -0.321 -1.523 -1.655", "H 0.749 -2.642 -1.918", "H -3.766 0.013 -1.598", "H -3.019 -1.048 0.349"], "saddle 1": ["O -0.139 1.418 2.639", "Ge 0.331 0.720 1.052", "O 1.215 -0.818 0.965", "O 1.714 1.859 0.793", "Ge 3.263 1.499 -0.063", "O -0.695 1.160 -0.350", "Ge -0.416 2.648 -1.373", "O -2.282 -0.632 -1.778", "O -0.457 -2.818 0.998", "O -1.510 -0.611 1.549", "O -1.424 -3.254 -1.359", "H -0.925 0.947 2.958", "H 0.635 -1.648 1.001", "H 4.185 0.726 0.899", "H 3.844 2.881 -0.405", "H 2.970 0.680 -1.332", "H 0.891 2.475 -2.160", "H -1.644 2.652 -2.297", "H -0.385 3.875 -0.449", "H -1.945 -1.547 -1.636", "H -0.430 -3.487 1.696", "H -1.684 -0.050 -1.259", "H -1.195 -1.591 1.368", "H -1.024 -3.165 -0.427", "H -2.211 -0.429 0.905", "H -0.682 -3.489 -1.935"], "intermediate 1": ["O 0.925 0.329 2.602", "Ge 0.494 -0.422 0.996", "O -0.773 -1.751 0.944", "O -0.866 0.867 0.732", "Ge -1.667 1.891 1.971", "O 1.363 0.221 -0.476", "Ge 1.188 1.930 -1.071", "O 1.751 -1.812 1.148", "O -1.011 -2.434 -1.764", "O 1.542 -1.555 -2.489", "O -2.356 0.114 -1.445", "H 1.601 -0.213 3.036", "H -1.644 -1.324 0.977", "H -2.122 1.020 3.159", "H -0.696 2.993 2.435", "H -2.883 2.508 1.251", "H 1.242 2.897 0.122", "H 2.429 2.100 -1.971", "H -0.098 2.081 -1.896", "H 2.634 -1.469 0.948", "H -0.917 -2.344 -0.789", "H -0.119 -2.189 -2.101", "H 1.544 -0.908 -1.734", "H 2.217 -2.211 -2.260", "H -1.942 -0.746 -1.664", "H -1.838 0.428 -0.662"], "saddle 2": ["O 2.232 -2.594 -0.139", "Ge 0.968 -1.311 0.017", "O -0.347 -2.261 -0.715", "O 0.811 -1.012 1.756", "Ge 1.620 0.254 2.784", "O -1.138 0.193 -0.131", "Ge -2.236 0.225 1.267", "O 1.720 0.017 -0.912", "O 0.287 2.301 -0.486", "O -2.008 0.459 -2.568", "O 0.574 0.002 -3.549", "H 3.086 -2.300 0.214", "H -1.087 -1.617 -0.728", "H 1.185 1.640 2.287", "H 1.103 -0.051 4.196", "H 3.140 0.055 2.657", "H -2.468 -1.211 1.795", "H -3.597 0.827 0.833", "H -1.639 1.096 2.397", "H 1.300 0.899 -0.740", "H -0.369 1.543 -0.295", "H 0.508 2.668 0.383", "H -1.734 0.343 -1.597", "H -2.605 -0.280 -2.753", "H -0.361 0.152 -3.275", "H 1.054 -0.038 -2.697"], "the products' complex": ["O -0.058 0.016 3.482", "Ge 0.263 -0.333 1.747", "O -1.045 -1.218 1.070", "O 0.501 1.258 0.946", "Ge 2.002 1.909 0.148", "O -0.383 -1.777 -1.404", "Ge -0.809 -0.427 -2.541", "O 1.852 -1.166 1.727", "O -3.250 0.033 0.382", "O -1.923 2.501 0.458", "O 2.212 -2.182 -0.810", "H 0.621 0.594 3.865", "H -0.679 -1.575 -0.455", "H 1.526 3.217 -0.499", "H 3.050 2.151 1.248", "H 2.488 0.887 -0.889", "H -2.344 -0.334 -2.626", "H -0.190 -0.853 -3.881", "H -0.202 0.885 -2.019", "H 2.035 -1.560 0.837", "H -2.406 -0.452 0.653", "H -3.377 -0.200 -0.550", "H -1.026 2.132 0.624", "H -2.483 1.694 0.405", "H 1.267 -2.061 -1.103", "H 2.356 -3.140 -0.813"]}, "run_times": ["search by a learned potential (OrbMol-v2) plus a model of solvation (26 atoms): 688 s on 32 vCPUs (AMD EPYC).", "convergence of saddles, with the descents to their ends, by B3LYP-D4 in C-PCM water, in PySCF, 8 runs (26 atoms): 116 to 1,295 s each on 16 vCPUs (AMD EPYC, Intel Xeon).", "relaxation of the lowest candidates by B3LYP-D4 in C-PCM water, in PySCF, 3 runs (26 atoms): 547 to 604 s each on 16 vCPUs (AMD EPYC, Intel Xeon).", "vibrations by B3LYP-D4 in C-PCM water, in PySCF, 5 runs (26 atoms): 548 to 1,014 s each on 32 vCPUs (AMD EPYC).", "def2-TZVPD single points in PySCF, in four functionals in SMD water, and in ωB97M-V also in C-PCM and a vacuum, 9 runs (26 atoms): 411 to 841 s each on 8 vCPUs (AMD EPYC, Intel Xeon).", "search by a learned potential (OrbMol-v2) plus a model of solvation, 3 runs (11 to 15 atoms): 112 to 298 s each on 16 vCPUs (AMD EPYC).", "relaxation of the lowest candidates by B3LYP-D4 in C-PCM water, in PySCF (15 atoms): 346 s on 8 vCPUs (Intel Xeon).", "vibrations by B3LYP-D4 in C-PCM water, in PySCF, 2 runs (12 to 15 atoms): 163 to 183 s each on 16 vCPUs (AMD EPYC).", "relaxation of the lowest candidates by B3LYP-D4 in C-PCM water, in PySCF, 4 runs (3 to 12 atoms): 17 to 258 s each on 4 vCPUs (AMD EPYC).", "vibrations by B3LYP-D4 in C-PCM water, in PySCF, 3 runs (3 to 11 atoms): 7 to 101 s each on 4 vCPUs (AMD EPYC).", "search by a learned potential (OrbMol-v2) plus a model of solvation, 2 runs (3 to 6 atoms): 10 to 14 s each on 4 vCPUs (AMD EPYC).", "def2-TZVPD single points in PySCF, in four functionals in SMD water, and in ωB97M-V also in C-PCM and a vacuum, 5 runs (3 to 15 atoms): 18 to 378 s each on 4 vCPUs (AMD EPYC)."]}